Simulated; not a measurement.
{"formula": "Sr2Pd2Bi", "space_group": "C2/c", "property": "plasma frequency and Fermi velocity", "method": {"name": "r²SCAN+rVV10", "program": "The DFT code and BoltzTraP2 26.3.1", "known_error": "In our tests on 28 metals, its plasma frequencies missed the measured ones by 13% in the median and were mostly too high, most of all in the magnets Fe and FeSn, at 1.7 and 2.6 times the measured."}, "notes": ["BoltzTraP2 interpolated the bands from 1651 irreducible k-points. The sums over the Fermi surface are at 300 K, without spin–orbit coupling. The plasma frequency is Drude's, unscreened. All electrons are taken to have one mean free path λ, which isn't calculated. Correlations that make electrons heavier are left out."], "values": {"plasma_frequency_eV": 2.0, "rms_fermi_velocity_1e5_m_per_s": 3.05, "resistivity_times_mean_free_path_1e-16_ohm_m2": 39.8, "lowest_plasma_frequency_eV": 1.68, "highest_plasma_frequency_eV": 2.36, "resistivity_times_mean_free_path_along_best_axis_1e-16_ohm_m2": 31.9, "resistivity_times_mean_free_path_along_worst_axis_1e-16_ohm_m2": 48.7}, "structure": {"cell": {"a": 10.347, "b": 5.918, "c": 8.621, "beta": 103.81}, "sites": [["Sr", "8f", 0.1487, 0.1533, 0.15], ["Pd", "8f", 0.1354, 0.3699, 0.4913], ["Bi", "4e", 0, 0.6681, 0.25]], "relaxed_in": "r²SCAN+rVV10", "starting_structure": "a calculated one from the Alexandria database"}, "ground_state": {"method": "r²SCAN+rVV10", "program": "dft", "energy_above_hull_meV_per_atom": 71, "magnetic_order": "none"}, "notes_on_the_results": {"notes": ["The plasma frequency is 2.36 eV at 16° from c, 1.91 at 16° from the normal to the bc plane and 1.68 along b, with a root mean square of 2.00. On their own k-mesh, these sums have 0.42 states per eV and atom at the Fermi level.", "The resistivity times λ is 31.9 × 10⁻¹⁶ Ω m² at 16° from c, 42.4 at 16° from the normal to the bc plane and 48.7 along b, with a harmonic mean of 39.8.", "The remaining notes are on the crystal's structure and ground state.", "Another structure of this formula, one from Alexandria in space group Immm, lies 12 meV per atom below the crystal."]}, "run_times": {"this_property": ["r²SCAN+rVV10 single point with band energies, 8 runs (10 atoms, 192 k-points): from 20 s (bands at 320 k-points) to 65 s (bands at 825 k-points) on 16 vCPUs, summing to 5.0 min.", "BoltzTraP2, band interpolation and Boltzmann transport, 4 runs (10 atoms, 4 bands): from 4 s (88 irreducible k-points) to 19 s (1,651 irreducible k-points) on 4 vCPUs (AMD EPYC), summing to 32 s.", "Together these used 83 vCPU-minutes."]}}